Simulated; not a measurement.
{"formula": "Na3MoN3", "space_group": "Cc", "property": "Bader charges", "method": {"name": "r²SCAN, with Bader's analysis of the density", "program": "our DFT code", "known_error": "In our tests on over 100 crystals, our DFT code's and VASP's mean charges of an element differed by 0.01 e in the median, and by about 0.3 e at most, in perchlorates, where our DFT code's match a calculation with all the electrons."}, "notes": ["Sites are numbered by element in the order of the structure's list, and are given only where an element's atoms differ by 0.05 e or more.", "A Bader charge is not an oxidation state: in a salt it's usually smaller, and in an alloy it also counts how the atoms share the space.", "Our own script averages the atoms' charges, and gives any maximum of the density on a bond between two like atoms of a non-metal or metalloid to those atoms.", "The remaining notes are on the crystal's structure and ground state.", "The gap in r²SCAN is typically 20 to 30% too narrow, by our tests."], "values": {"mean_charges_e": {"Na": 0.85, "Mo": 2.12, "N": -1.56}, "charges_of_unlike_sites_e": {"N1": -1.58, "N2": -1.54, "N3": -1.53, "N4": -1.59, "N5": -1.54, "N6": -1.55}, "mean_basin_volumes_Å3": {"Na": 9.3, "Mo": 12.6, "N": 21.6}}, "structure": {"cell": {"a": 13.651, "b": 10.923, "c": 6.331, "beta": 116.82}, "sites": [["Na", "4a", 0, 0.0166, 0], ["Na", "4a", 0.0179, 0.4788, 0.432], ["Na", "4a", 0.1467, 0.2359, 0.5335], ["Na", "4a", 0.2569, 0.4788, 0.259], ["Na", "4a", 0.2661, 0.036, 0.9712], ["Na", "4a", 0.3858, 0.2897, 0.0401], ["Mo", "4a", 0.1285, 0.2599, 0.9912], ["Mo", "4a", 0.381, 0.2377, 0.5653], ["N", "4a", 0.0292, 0.3037, 0.1198], ["N", "4a", 0.0817, 0.13, 0.7957], ["N", "4a", 0.1381, 0.389, 0.8252], ["N", "4a", 0.2746, 0.2226, 0.2387], ["N", "4a", 0.3441, 0.1342, 0.7401], ["N", "4a", 0.3769, 0.3924, 0.6617]], "relaxed_in": "r²SCAN", "starting_structure": "a calculated one from the Materials Project"}, "ground_state": {"method": "r²SCAN", "program": "our DFT code", "energy_above_hull_meV_per_atom": 0, "magnetic_order": "none"}, "run_times": {"this_property": ["Our DFT code, r²SCAN single point with Bader charges (28 atoms, 96 k-points): 32 s on 16 vCPUs (AMD EPYC)."]}}